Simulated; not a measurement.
{"material": "amorphous SiO₂/largely crystalline HfO₂ with an oxide layer of 75% Zr and 25% Pm", "family": "dipole layers between amorphous silica and largely crystalline hafnia", "design": {"dopant": "Zr", "codopant": "Pm", "share": 25}, "added_cations_1e14_per_cm2": {"Pm": 1.81, "Zr": 5.44}, "method": "Learned potentials made this structure. NEP89 quenched the two films, and PET-MAD relaxed them, and then, with every mass set to 25 u, melted the middle of the stack at 5000 K, held it at 3200 K for 4.5 ps, cooled it to 1400 K in 9 ps and then to 100 K, and relaxed it. r²SCAN in our DFT code at 500 eV (PAW, Γ point, dipole correction) then relaxed it for up to 12 steps, towards 0.12 eV/Å. Atoms tagged 0 stayed where the potentials put them, and those tagged 2 moved as one body. The undoped stacks' and crystalline oxides' values were calculated beforehand in our DFT code, with the same PAW files. A threshold shift is the vacuum step of a blank, which is the same stack with a layer of HfO₂, less this stack's. The learned potential is poor for open 4f shells, so it melted La in place of Pm, and only the DFT relaxation tells the two apart. There Pm is trivalent, with its 4f electrons held in the core, so their levels are left out of the gap.", "check_against_measurements": "This method missed its check: for six elements, differences between mean shifts were 0.32 V off, where 0.25 was allowed and predicting no change gives 0.44. That supports a large change's direction, and not its size. The other quantities are unchecked. No measured shift was compared for Pm. No measured shift was compared for Zr.", "limits": "There is no silicon channel, gate metal or fixed charge, and the layer was put at the interface by hand. The potentials have no explicit long-range electrostatics. PET-MAD's energies favour large dipoles more than r²SCAN's do, so it probably exaggerates differences between layers. The slab's free faces can set its gap. The melt's height is fixed by an assumed volume for each oxide, which the added thickness mostly repeats.", "note": "This is one small glass. Its step scatters from glass to glass by 0.6 to 1.2 V, depending on the layer, so only the mean of many is a prediction. A state's shares are as our DFT code divides it among the atoms, and another division would give other shares.", "caution": "Some of these results are doubtful; see the notes after them.", "zero_of_the_shifts": "The blank only adds HfO₂ to HfO₂, which should shift nothing, yet its vacuum step lies 0.26 ± 0.05 V from that of the stack with no layer, for an unknown cause. So the zero of these shifts is unsure by about that much, and those from the blank were mostly more negative than the measured ones. This layer's mean shift is negative from the blank and positive from the stack with no layer, so the calculation doesn't show which way it moves a threshold.", "threshold_shift_of_all_cells_V": {"mean": -0.224, "standard_error": 0.069, "cells": 126, "mean_from_the_stack_with_no_layer": 0.037}, "r2SCAN": {"vacuum_step_hafnia_less_silica_eV": -1.685, "slab_gap_eV": 4.106, "highest_filled_state_shares": {"Si": 0.0, "O": 0.94, "Hf": 0.02, "Zr": 0.01, "Pm": 0.02}, "lowest_empty_state_shares": {"Si": 0.0, "O": 0.39, "Hf": 0.6, "Zr": 0.0, "Pm": 0.0}, "threshold_shift_V": -0.008, "largest_force_left_eV_per_angstrom": 0.063, "dopants": {"Pm": {"effective_coordination_number": 4.5, "oxygen_bond_angstrom": 2.342, "share_of_its_oxygens_on_Si": 0.64, "share_of_its_oxygens_on_Hf": 0.36}, "Zr": {"effective_coordination_number": 5.55, "oxygen_bond_angstrom": 2.098, "share_of_its_oxygens_on_Si": 0.31, "share_of_its_oxygens_on_Hf": 0.72}}, "Si_O_Si_bridges": 42, "oxygens_on_one_Si": 12, "O_O_bonds": 0}, "structure_from_the_learned_potentials": {"cell_angstrom": [10.5, 10.5, 29.0], "elements": "Si O O O O O Si O O O O O Si Si O Si O O O Si O O O Si O Si Si Si O O Si Si O Si Si Si O O O Si Si O Si O O Si O O O O O Si O Si O O O O Si O Si O Si O O O O O O O O O O O O O O O Hf Hf O O O O O Hf Hf Hf Hf O O O O O O O Hf O Hf Hf O Hf O Hf Hf O O O O O Hf O O O O O O Hf O O O Hf O O Hf Hf O Hf O O Hf O Hf Hf O Hf O O O O O O Hf Hf O O O O O Zr Zr O Zr O O O O O Zr Pm O O Pm O O Zr Zr", "tags": "11011111001111111000010010000111011000100000100000101010101000101110011111122212122121211121221121222221222111211212211212111112221221221112221111111111111111111111111", "positions_angstrom": [[9.902, 1.305, 11.607], [2.218, 5.635, 10.455], [5.498, 1.942, 7.712], [5.288, 8.414, 11.905], [0.613, 1.984, 12.494], [3.763, 7.557, 9.923], [2.517, 6.761, 9.333], [10.166, 10.188, 11.67], [8.62, 5.064, 6.613], [3.021, 6.167, 7.919], [3.156, 2.038, 12.361], [8.728, 5.444, 12.198], [4.766, 8.755, 10.382], [7.009, 2.064, 12.811], [4.011, 6.251, 12.444], [9.675, 7.459, 16.414], [8.708, 8.891, 13.437], [2.45, 4.68, 5.71], [6.457, 4.384, 7.941], [3.416, 8.642, 6.174], [3.221, 0.674, 7.352], [8.213, 5.868, 9.274], [1.993, 8.897, 6.97], [6.089, 3.212, 6.89], [7.062, 3.504, 13.519], [8.752, 9.887, 7.235], [2.376, 6.126, 6.404], [6.188, 8.374, 7.724], [5.011, 3.895, 5.887], [3.861, 1.852, 9.835], [3.166, 5.119, 11.646], [4.335, 2.441, 11.254], [9.232, 0.253, 5.935], [8.176, 6.297, 10.904], [9.754, 8.615, 12.245], [0.744, 7.982, 7.496], [3.233, 3.182, 7.705], [9.786, 8.64, 7.407], [1.149, 7.602, 9.042], [7.53, 5.58, 7.728], [8.826, 3.444, 6.514], [0.48, 1.343, 7.553], [0.002, 1.269, 5.993], [3.533, 9.895, 5.143], [4.241, 4.046, 11.138], [3.462, 3.5, 6.106], [7.404, 2.807, 6.042], [4.726, 8.61, 7.107], [8.807, 0.345, 8.554], [3.287, 2.171, 5.199], [6.019, 8.979, 15.645], [3.953, 1.818, 8.254], [1.832, 5.202, 16.664], [2.821, 0.724, 5.746], [1.774, 2.807, 14.661], [9.991, 2.781, 5.586], [5.797, 1.998, 11.699], [9.069, 2.975, 8.056], [5.572, 6.882, 12.365], [6.768, 6.92, 7.306], [9.789, 1.638, 8.613], [0.836, 6.633, 6.566], [1.874, 2.831, 13.057], [7.237, 9.408, 7.061], [3.819, 10.005, 10.6], [10.291, 1.821, 10.118], [8.438, 1.78, 12.023], [3.229, 7.18, 5.492], [1.272, 0.677, 5.232], [8.986, 7.745, 11.068], [6.786, 0.818, 13.806], [6.008, 8.714, 9.312], [4.117, 5.257, 15.381], [8.834, 5.308, 20.185], [8.773, 1.891, 20.215], [10.038, 5.298, 23.808], [1.981, 5.303, 23.847], [7.549, 3.555, 22.039], [2.214, 1.235, 18.602], [0.833, 0.048, 23.428], [7.948, 10.418, 18.878], [10.075, 3.547, 21.85], [1.982, 8.797, 23.847], [3.688, 5.314, 20.223], [4.782, 5.309, 23.789], [9.867, 0.158, 19.603], [3.413, 8.802, 22.312], [10.019, 3.489, 19.741], [2.404, 5.465, 18.579], [7.255, 0.634, 16.557], [4.784, 1.809, 23.79], [9.722, 1.369, 17.69], [10.075, 7.049, 21.851], [4.824, 7.054, 21.83], [1.16, 9.996, 18.836], [2.836, 10.417, 17.044], [8.666, 5.305, 22.335], [6.21, 6.687, 13.832], [8.665, 1.805, 22.334], [0.833, 7.05, 23.429], [7.551, 7.057, 22.039], [6.074, 0.057, 23.422], [4.782, 8.807, 23.786], [4.44, 10.448, 15.743], [0.834, 3.549, 23.429], [2.295, 0.049, 22.029], [4.822, 3.552, 21.834], [6.167, 1.792, 19.702], [7.11, 5.494, 15.959], [6.148, 5.361, 19.599], [6.075, 3.556, 23.422], [0.841, 4.976, 19.688], [9.359, 8.717, 20.152], [7.222, 5.307, 23.852], [3.662, 1.589, 19.989], [2.297, 3.552, 22.032], [10.038, 8.806, 23.806], [2.332, 8.544, 17.641], [8.878, 3.72, 18.063], [1.984, 1.799, 23.847], [3.445, 7.959, 15.849], [6.075, 7.057, 23.419], [6.339, 3.517, 17.902], [5.178, 10.171, 17.865], [5.04, 7.144, 19.69], [10.429, 2.252, 15.961], [3.403, 10.165, 14.125], [3.414, 1.802, 22.315], [7.225, 1.808, 23.857], [7.547, 0.059, 22.04], [5.08, 3.564, 19.591], [7.222, 8.808, 23.853], [3.413, 5.304, 22.314], [5.267, 10.44, 19.848], [2.294, 7.052, 22.027], [8.665, 8.808, 22.333], [6.346, 8.694, 19.721], [3.78, 8.892, 20.14], [1.362, 7.296, 18.959], [4.822, 0.055, 21.833], [10.042, 1.799, 23.803], [10.073, 0.046, 21.848], [10.1, 6.892, 19.751], [6.947, 9.163, 17.624], [9.698, 6.493, 15.121], [3.632, 3.757, 18.172], [2.101, 4.427, 12.706], [0.735, 8.108, 12.729], [0.733, 8.029, 16.465], [5.35, 6.859, 15.737], [8.102, 10.2, 14.828], [1.643, 2.464, 17.132], [8.22, 5.012, 14.195], [9.24, 6.688, 17.83], [9.429, 3.707, 15.109], [0.804, 1.9, 19.837], [3.715, 7.019, 18.168], [8.633, 8.718, 16.391], [7.468, 5.246, 17.965], [1.773, 6.568, 14.764], [6.54, 6.316, 11.203], [4.41, 1.943, 15.837], [2.336, 9.969, 12.291], [6.27, 7.161, 17.672], [9.775, 0.753, 14.889], [3.289, 3.522, 16.116], [7.656, 1.864, 18.116]]}, "structure_after_r2SCAN": {"cell_angstrom": [10.5, 10.5, 29.0], "elements": "Si O O O O O Si O O O O O Si Si O Si O O O Si O O O Si O Si Si Si O O Si Si O Si Si Si O O O Si Si O Si O O Si O O O O O Si O Si O O O O Si O Si O Si O O O O O O O O O O O O O O O Hf Hf O O O O O Hf Hf Hf Hf O O O O O O O Hf O Hf Hf O Hf O Hf Hf O O O O O Hf O O O O O O Hf O O O Hf O O Hf Hf O Hf O O Hf O Hf Hf O Hf O O O O O O Hf Hf O O O O O Zr Zr O Zr O O O O O Zr Pm O O Pm O O Zr Zr", "tags": "11011111001111111000010010000111011000100000100000101010101000101110011111122212122121211121221121222221222111211212211212111112221221221112221111111111111111111111111", "positions_angstrom": [[9.962, 1.028, 11.508], [2.284, 5.483, 10.37], [5.498, 1.942, 7.712], [5.405, 8.182, 11.885], [0.71, 1.64, 12.39], [3.71, 7.564, 9.964], [2.514, 6.72, 9.34], [10.324, 9.931, 11.447], [8.62, 5.064, 6.613], [3.021, 6.167, 7.919], [3.232, 1.802, 12.354], [8.773, 5.149, 11.975], [4.815, 8.671, 10.438], [7.03, 1.695, 12.706], [4.054, 6.029, 12.318], [9.816, 7.112, 16.079], [8.91, 8.659, 13.267], [2.45, 4.68, 5.71], [6.457, 4.384, 7.941], [3.416, 8.642, 6.174], [3.221, 0.674, 7.352], [8.312, 5.786, 9.169], [1.993, 8.897, 6.97], [6.089, 3.212, 6.89], [7.131, 3.134, 13.386], [8.752, 9.887, 7.235], [2.376, 6.126, 6.404], [6.188, 8.374, 7.724], [5.011, 3.895, 5.887], [3.792, 1.699, 9.809], [3.215, 4.885, 11.535], [4.38, 2.182, 11.22], [9.232, 0.253, 5.935], [8.241, 6.109, 10.781], [9.935, 8.374, 12.067], [0.744, 7.982, 7.496], [3.233, 3.182, 7.705], [9.786, 8.64, 7.407], [1.146, 7.564, 9.044], [7.53, 5.58, 7.728], [8.826, 3.444, 6.514], [0.48, 1.343, 7.553], [0.002, 1.269, 5.993], [3.533, 9.895, 5.143], [4.307, 3.799, 11.108], [3.462, 3.5, 6.106], [7.404, 2.807, 6.042], [4.726, 8.61, 7.107], [8.807, 0.345, 8.554], [3.287, 2.171, 5.199], [6.138, 8.457, 15.407], [3.953, 1.818, 8.254], [1.889, 4.799, 16.304], [2.821, 0.724, 5.746], [1.787, 2.476, 14.539], [9.991, 2.781, 5.586], [5.855, 1.702, 11.557], [9.069, 2.975, 8.056], [5.637, 6.62, 12.222], [6.768, 6.92, 7.306], [9.789, 1.638, 8.613], [0.836, 6.633, 6.566], [1.903, 2.573, 12.95], [7.237, 9.408, 7.061], [3.951, 9.951, 10.771], [10.291, 1.78, 10.115], [8.477, 1.328, 11.983], [3.229, 7.18, 5.492], [1.272, 0.677, 5.232], [9.113, 7.509, 10.953], [6.729, 0.444, 13.688], [6.008, 8.668, 9.318], [4.208, 4.808, 15.027], [8.905, 4.771, 19.692], [8.819, 1.453, 19.82], [10.07, 4.783, 23.4], [2.013, 4.789, 23.439], [7.581, 3.041, 21.631], [2.285, 0.743, 18.28], [0.865, -0.467, 23.02], [7.891, 9.947, 18.642], [10.107, 3.032, 21.442], [2.014, 8.282, 23.439], [3.755, 4.837, 19.844], [4.814, 4.795, 23.381], [9.94, -0.363, 19.22], [3.445, 8.288, 21.905], [10.197, 2.923, 19.316], [2.478, 5.011, 18.205], [7.187, 0.167, 16.314], [4.816, 1.294, 23.383], [9.771, 0.799, 17.45], [10.107, 6.535, 21.443], [4.856, 6.54, 21.422], [1.234, 9.496, 18.472], [2.992, 10.026, 16.746], [8.698, 4.79, 21.927], [6.308, 6.283, 13.64], [8.697, 1.291, 21.927], [0.865, 6.535, 23.022], [7.583, 6.542, 21.632], [6.106, -0.457, 23.014], [4.815, 8.292, 23.379], [4.701, 10.125, 15.498], [0.866, 3.034, 23.022], [2.327, -0.465, 21.621], [4.855, 3.038, 21.426], [6.211, 1.32, 19.342], [7.233, 5.075, 15.722], [6.252, 4.873, 19.315], [6.107, 3.042, 23.014], [0.927, 4.492, 19.344], [9.43, 8.188, 19.723], [7.255, 4.792, 23.444], [3.724, 1.146, 19.626], [2.329, 3.038, 21.624], [10.07, 8.291, 23.399], [2.51, 8.124, 17.328], [9.15, 3.18, 17.505], [2.017, 1.284, 23.439], [3.495, 7.468, 15.509], [6.107, 6.542, 23.011], [6.537, 3.077, 17.624], [5.243, 9.536, 17.571], [5.125, 6.629, 19.325], [10.424, 2.107, 15.862], [3.556, 9.814, 13.989], [3.446, 1.287, 21.907], [7.257, 1.294, 23.449], [7.579, -0.456, 21.633], [5.17, 3.106, 19.241], [7.254, 8.294, 23.445], [3.445, 4.79, 21.907], [5.458, 9.92, 19.509], [2.326, 6.538, 21.62], [8.697, 8.293, 21.925], [6.454, 8.149, 19.474], [3.845, 8.385, 19.712], [1.489, 6.823, 18.591], [4.854, -0.459, 21.426], [10.074, 1.284, 23.395], [10.105, -0.469, 21.44], [10.224, 6.379, 19.355], [7.065, 8.609, 17.345], [9.808, 6.206, 14.755], [3.809, 3.394, 17.784], [2.116, 4.172, 12.576], [0.924, 7.896, 12.552], [0.872, 7.65, 16.139], [5.396, 6.417, 15.516], [8.217, 9.918, 14.627], [1.64, 2.17, 17.04], [8.291, 4.702, 13.95], [9.373, 6.262, 17.448], [9.624, 3.478, 14.709], [0.87, 1.309, 19.598], [3.858, 6.494, 17.746], [8.793, 8.392, 16.145], [7.632, 4.787, 17.703], [1.853, 6.231, 14.5], [6.595, 6.122, 11.021], [4.54, 1.594, 15.6], [2.348, 9.821, 12.265], [6.394, 6.643, 17.437], [9.754, 0.616, 14.744], [3.391, 3.153, 15.802], [7.729, 1.38, 17.836]]}, "notes_on_the_results": {"known_limit": "Where our DFT code holds a lanthanide's 4f shell in the core, it uses pslibrary's PAW files with an added f projector. That projector was set by agreement with VASP, so a repeat in VASP isn't wholly independent. "}, "run_times": ["melt and quench of 2 cells with the learned potential PET-MAD, 64 runs (167 atoms): 2,367 to 5,759 s each on 4 vCPUs (AMD EPYC, Intel Xeon).", "r²SCAN relaxation in our DFT code, 127 runs (167 atoms): 127 to 958 s each on 16 vCPUs (AMD EPYC, Intel Xeon).", "HSE06 single point in our DFT code, 4 runs (167 atoms): 510 to 1,216 s each on 16 vCPUs (AMD EPYC, Intel Xeon)."]}